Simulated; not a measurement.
{"formula": "Rb4Mg3H10", "space_group": "Cmce", "property": "point defect", "of": {"defect": "Mg vacancy", "site": ["Mg", "4a", 0, 0, 0]}, "method": {"name": "r²SCAN supercell at one k-point, searched from several starting structures in PBEsol, corrected for its size, and set against HSE06's band edges", "program": "VASP 6.6.1, with our DFT code for the band edges and the permittivity, and pydefect 0.10.1 for the correction"}, "notes": ["The remaining notes are on the crystal's structure and ground state.", "The gap in r²SCAN is typically 20 to 30% too narrow, by our tests."], "caution": "Some of these results are doubtful; see the notes after them.", "structure": {"cell": {"a": 6.004, "b": 14.091, "c": 13.393}, "sites": [["Rb", "8f", 0, 0.04, 0.3611], ["Rb", "8f", 0, 0.243, 0.1042], ["Mg", "4a", 0, 0, 0], ["Mg", "8f", 0, 0.1239, 0.844], ["H", "8e", 0.25, 0.3856, 0.25], ["H", "8f", 0, 0.0252, 0.1447], ["H", "8f", 0, 0.2426, 0.3554], ["H", "16g", 0.2135, 0.0988, 0.9616]], "relaxed_in": "r²SCAN", "starting_structure": "a calculated one from the Materials Project"}, "values": {"host_band_gap_eV": 4.46, "stable_charges": [2, 0, -2], "transition_levels": [{"charges": "+2/0", "above_valence_band_eV": 1.95, "below_conduction_band_eV": 2.51}, {"charges": "0/-2", "above_valence_band_eV": 2.95, "below_conduction_band_eV": 1.52}], "formation_energy_with_fermi_level_at_valence_band_top_eV": {"+2": -1.64, "+1": 1.27, "0": 2.26, "-2": 8.16}, "formation_energy_with_fermi_level_in_mid_gap_eV": 2.26, "growth_for_these_energies": {"chemical_potentials_from_elements_at_0_K_eV": {"Mg": 0.0}, "in_equilibrium_with": ["elemental Mg", "solid Rb₂MgH₄ (structure by analogy)"]}}, "ground_state": {"method": "r²SCAN", "program": "our DFT code", "energy_above_hull_meV_per_atom": 0, "magnetic_order": "none"}, "notes_on_the_results": {"notes": ["Charges from +2 to −2 were calculated, in a supercell of 102 atoms whose images lie 11.4 Å apart. There, at one mean-value k-point, away from Γ, VASP relaxed 33 defect structures with PBEsol, and then, with r²SCAN, the best at each charge that the defect held. A relaxation stops, often at its first step in the second functional, once it is predicted to gain under 4 meV more in the first or 8 meV in the second, and that gain is counted. One that runs out of steps may have up to 50 meV left. The size correction (after Kumagai and Oba) uses a static permittivity of 6.8 to 10.8 by axis. Of two sites it is on the one that is lowest at a charge of −2, by 0.06 eV in PBEsol. Its other charges were started only there, and on another site its levels may differ.", "Aligned by the mean electrostatic potential, HSE06's valence-band top lies 0.39 eV below r²SCAN's, and its conduction-band bottom 0.12 eV above r²SCAN's, whose gap is 3.95 eV with the supercell's settings. Unless it is said below, a deep level stays put while those edges move, so its depth changes by that edge's shift.", "The level (+2/0) takes more than one electron at once (negative U), and there the charge +1 lies 0.96 eV higher. The level (0/−2) takes more than one electron at once (negative U), and there the charge −1 lies 0.82 eV higher with its hole self-trapped (and its self-interaction taken out).", "At a charge of −2, its 6 nearest H (at first 1.96 Å away) move about 0.25 Å outwards. At a charge of 0, one H atom nearby moves 2.7 Å, into the empty site, and then has 1 Mg at 1.93 Å, 1 H at 2.35 Å and 1 Rb at 2.78 Å, while one other H atom moves 2.2 Å, and two H have formed a bond of 0.76 Å. At a charge of +2, one H atom nearby moves 2.7 Å, into the empty site, and then has 1 H at 0.77 Å, while 2 other H atoms move 2.3 to 2.5 Å, and 4 atoms have between them formed 2 H–H bonds of 0.76 Å.", "By these energies the crystal can't form from H₂ at 1000 K and 1 bar (−0.71 eV for H), so the growth that needs the least of that gas is taken, whether or not it is the best.", "At a charge of 0 or above, the vacancy's holes can bond the anions around it in many ways. So further starting structures brought those anions together, or moved one towards the empty site. The most promising new structures, if any, were also relaxed in r²SCAN, and count where it finds them clearly lower. A still lower one isn't ruled out. At a charge of −1 the hole is trapped on the sites of two H that were 3.36 Å apart and have joined into H₂, and its level is taken to move with the valence-band top. The orbital beside those two H is unlike the valence band's, so a better functional would move the two differently, and the energy is less certain than usual. Zero-point motion, which is large for H, is left out.", "With the Fermi level at the valence-band top, the formation energy is 6.03 eV at a charge of −1. By these runs that charge is never stable.", "With the Fermi level less than 0.82 eV above the valence-band top, or less than 0.39 eV below the conduction-band bottom, its energy is below zero, so it would form until it had pushed the Fermi level back.", "At a charge of 0 it has in effect become H on Mg's site beside a vacancy of H. No barrier to that change was calculated, so a plain vacancy may persist, with other levels. Only the nearest neighbours are listed, so longer bonds may be left out. HSE06 often makes so wide a gap too narrow, by a few tenths of an eV or, in the widest, by over 2 eV, so levels may lie further from one edge or both than is given, and one just inside the true gap may be missed. The edges' error also passes into the formation energies of charged states, and of those with a shallow or localised carrier."], "on_the_method": {"known_error": "This sort of defect wasn't checked systematically, but donors' levels deeper than 0.1 eV were 0.4 eV from measured ones on average, and anion vacancies' 0.6 eV; formation energies were 0.5 eV off for Schottky and Frenkel pairs, nearly all in halides, and a like calculation of neutral oxygen vacancies was 0.8 eV off."}}, "run_times": {"this_property": ["Our DFT code, r²SCAN single point (34 atoms, 16 k-points): 17 s on 4 vCPUs (Intel Xeon).", "Our DFT code, HSE06 single point with band energies (34 atoms, 12 k-points, bands at 4 k-points): 3.0 min on 16 vCPUs (Intel Xeon).", "Our DFT code, r²SCAN single point with band energies (34 atoms, 40 k-points, bands at 4 k-points): 16 s on 16 vCPUs (Intel Xeon).", "Our DFT code, r²SCAN DFPT Γ-point phonons, permittivity and Born charges with their ground state (34 atoms, 16 k-points, further k-points of its own for the field's response): 1.7 min on 16 vCPUs (Intel Xeon).", "pydefect, finite-size charge corrections, 49 runs: 2 to 15 s each on 4 vCPUs, summing to 3.2 min.", "Its runs, timed or not, include those on the perfect crystal, and any on an element, but not those behind its hull of competing phases."]}}